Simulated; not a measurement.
{"formula": "Na6(SO4)2ClF", "space_group": "Fm-3m", "property": "effective masses", "method": {"name": "r²SCAN without spin–orbit coupling or phonons, as the bare bands' conductivity masses, averaged over each edge's carriers at 300 K", "program": "The DFT code and BoltzTraP2 26.3.1", "known_error": "We have no test on bands as narrow as its holes', whose masses depend strongly on the functional, and whose real carriers often hop as small polarons, while in our tests the electrons' masses of 12 semiconductors were 8% off HSE06's."}, "notes": ["The distance to the next band is the least at one k-point, among the states within 0.1 eV of the edge.", "A density-of-states mass gives the effective density of states at 300 K, and can lie under the conductivity mass where a band isn't parabolic.", "Values are capped at 50 mₑ. A heavier mass is only rough, and the interpolation's noise can make it far too light.", "The remaining notes are on the crystal's structure and ground state.", "The gap in r²SCAN is typically 20 to 30% too narrow, by our tests."], "structure": {"cell": {"a": 10.037}, "sites": [["Na", "24e", 0.2782, 0, 0], ["S", "8c", 0.25, 0.25, 0.25], ["Cl", "4a", 0, 0, 0], ["O", "32f", 0.3353, 0.3353, 0.3353], ["F", "4b", 0.5, 0.5, 0.5]], "relaxed_in": "r²SCAN", "starting_structure": "a measured one from the Crystallography Open Database"}, "values": {"electron_mass_mₑ": 0.56, "electron_density_of_states_mass_mₑ": 0.55, "effective_density_of_conduction_states_at_300_K_per_cm3": 1e+19, "conduction_bottom_at": "Γ", "distance_to_the_next_conduction_band_eV": 3.33, "hole_mass_mₑ": "over 50", "hole_density_of_states_mass_mₑ": 36, "effective_density_of_valence_states_at_300_K_per_cm3": 5.5e+21, "valence_top_at": "X", "distance_to_the_next_valence_band_eV": 0.0}, "ground_state": {"method": "r²SCAN", "program": "dft", "energy_above_hull_meV_per_atom": 0, "magnetic_order": "none"}, "notes_on_the_results": {"notes": ["The valence band comes within 0.02 eV of its top at Γ too.", "Holes, whose edge lies at X: 58 mₑ in all directions. Their band comes within 0.02 eV of that edge at Γ, where the gap counts as direct. Their density-of-states mass, with all bands and valleys, is 36.4 mₑ. At the edge's own wavevector, the next band lies 0.20 eV lower. Among the states within 0.1 eV of the edge, that vertical distance falls to zero."]}, "run_times": {"this_property": ["r²SCAN single point with band energies, 2 runs (18 atoms, 4×4×4 k-mesh): 6 s (bands at 16 k-points) and 8 s (bands at 24 k-points) on 4 vCPUs (AMD EPYC).", "r²SCAN single point with band energies, 3 runs (18 atoms, 4×4×4 k-mesh): from 6 s (bands at 72 k-points) to 19 s (bands at 320 k-points) on 16 vCPUs (AMD EPYC), summing to 36 s.", "BoltzTraP2, band interpolation and Boltzmann transport (18 atoms, 7 bands, 80 irreducible k-points): 4 s on 4 vCPUs (Intel Xeon).", "Together these used 11 vCPU-minutes."]}}